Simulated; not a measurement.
{"formula": "BaSrNiO4", "space_group": "I4mm", "property": "magnetocrystalline anisotropy and orbital moments", "method": {"name": "r²SCAN with spin–orbit coupling, by second variation with a local stand-in for r²SCAN's exchange–correlation kernel in the spins' response", "program": "dft", "known_error": "On 20 ferromagnetic metals in our tests, given their measured structures and orders, it had the measured easy direction for 15 and the anisotropy constant within a factor of two for 10, but another order can reverse its sign."}, "notes": ["The finest k-mesh has 4,096 points, with 65 empty bands and a smearing of 0.1 eV.", "An element's sites are numbered as they come in the structure.", "The remaining notes are on the crystal's structure and ground state.", "r²SCAN+U can choose the wrong magnetic order, or give one to a crystal that really has none."], "caution": "The crystal's structure or ground state is in some doubt; see the notes after the results.", "structure": {"cell": {"a": 3.913, "c": 12.684}, "sites": [["Ba", "2a", 0, 0, 0], ["Sr", "2a", 0, 0, 0.2814], ["Ni", "2a", 0, 0, 0.6445], ["O", "2a", 0, 0, 0.4912], ["O", "2a", 0, 0, 0.7951], ["O", "4b", 0, 0.5, 0.1503]], "relaxed_in": "r²SCAN+U (U = 2.4 eV on Ni)", "starting_structure": "a calculated one from the Alexandria database"}, "values": {"anisotropy_constant_MJ_per_m3": null}, "ground_state": {"method": "r²SCAN+U", "program": "dft", "energy_above_hull_meV_per_atom": 96, "magnetic_order": "ferrimagnetic"}, "notes_on_the_results": {"notes": ["None of the figures below is given as a value, since it is an oxide or a halide that comes out as a metal, which is often false and then spoils the anisotropy.", "Spin–orbit coupling is added to the collinear state by second variation. In r²SCAN the spin moments within atomic spheres are Ni 0.59, O1 −0.15, O2 −0.13, O3 −0.14 μB. This calculation leaves out the U, so its moments and gap differ from the ground state's.", "The easy axis comes out as c. Spins at right angles to it, along a, cost 0.162 meV per magnetic atom more, so K = 0.267 MJ/m³, to within about 0.153 from the k-points and their smearing.", "Orbital moments within atomic spheres, in second variation, with the spins along c and then along a, and positive where parallel to the atom's spin: Ni 0.044 and 0.026; O1 0.001 and 0.005; O2 0.003 and −0.003; O3 0.001 and 0.003 μB.", "The remaining notes are on the crystal's structure and ground state.", "The crystal comes out as a metal with its U, which suits insulators: a U favours moments, and an order of charges or orbitals that would open a gap can be missed."]}, "run_times": {"this_property": ["r²SCAN single point with force-theorem magnetic anisotropy, 2 runs (7 atoms, 512 k-points, spin-polarised): 92 s to 2.5 min each on 4 vCPUs (Intel Xeon).", "r²SCAN single point with force-theorem magnetic anisotropy, 2 runs (7 atoms, 512 k-points, 4,096-point k-mesh for the non-self-consistent bands, spin-polarised): 59 to 82 s each on 16 vCPUs (Intel Xeon).", "pymatgen, Ewald sums of magnetic dipoles: 1 s on 4 vCPUs (AMD EPYC).", "Together these used 54 vCPU-minutes."]}}